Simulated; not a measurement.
{"formula": "Ca3Cu3(AsO4)4", "space_group": "P2_1/c", "property": "relaxed structure and formation energy", "method": {"name": "r²SCAN", "program": "dft", "known_error": "On oxides and halides in our tests, it missed measured formation enthalpies by 0.07 eV per atom and volumes by 1% on average. Its competing phases and elements may have used any of our builds. Put on one zero, their energies agreed within 0.13 meV per atom in nine of ten, but about one magnetic run in fifty ended in another state."}, "notes": ["The hull is built from a list of measured and predicted phases of these elements, in the same method. Most of those were relaxed by a learned potential and then loosely by DFT, which in a few left the potential's cell as it was.", "In our tests the cohesive energies of 22 transition metals missed by 0.4 eV per atom on average, and a compound carries its elements' errors in proportion.", "A label such as Ca1 counts that element's sites, in the structure's order.", "The formation energy is relative to fcc Ca, fcc Cu, black As (not its usual form) and O₂ molecules.", "Our list of phases has no other structure of this formula, so none was compared.", "r²SCAN can choose the wrong magnetic order, or give one to a crystal that really has none."], "caution": "Some of these results are doubtful; see the notes after them.", "values": {"formation_energy_eV_per_atom": -1.804, "energy_above_hull_meV_per_atom": 7, "cohesive_energy_eV_per_atom": 4.68, "band_gap_eV": 1.53, "gap_is_direct": false, "least_direct_gap_eV": 1.66, "density_g_per_cm3": 4.19, "volume_Å3_per_atom": 13.2, "magnetic_order": "ferrimagnetic", "kind_of_order_is_decided_in_this_method": false, "net_moment_μB_per_formula_unit": 1.0, "dimensions_of_bonding": 3, "is_polar": false, "nearest_neighbours_Å": {"As–O": 1.66, "Cu–O": 1.9, "Ca–O": 2.28}, "neighbours": {"Ca1": "6 O (2 at 2.28, 2 at 2.30 and 2 at 2.41 Å) [CaO₆ octahedron, angles 74 to 106°]", "Ca2": "9 O at 2.31 to 3.10 Å", "Cu1": "4 O (2 at 1.93 and 2 at 1.95 Å) [CuO₄ square]", "Cu2": "5 O at 1.90 to 2.26 Å", "As1 and As2": "4 O at 1.66 to 1.74 Å [AsO₄ tetrahedron, angles 103 to 115°]", "O1": "1 As at 1.70 Å, 1 Cu at 2.26 Å and 2 Ca at 2.41 and 2.58 Å", "O2 and O7": "1 As at 1.66 Å and 2 Ca (1 at 2.28 to 2.31 and 1 at 2.74 to 3.06 Å)", "O3, O5 and O8": "1 As at 1.69 to 1.70 Å, 1 Cu at 1.93 to 2.02 Å (As–O–Cu 118 to 125°) and 1 Ca at 2.30 to 2.50 Å", "O4": "1 As at 1.72 Å, 1 Cu at 1.90 Å (As–O–Cu 133°) and 2 Ca at 2.36 and 3.10 Å", "O6": "1 As at 1.74 Å, 2 Cu at 1.93 and 2.07 Å and 1 Ca at 2.67 Å"}, "shortest_distances_of_other_pairs_Å": {"Ca–Cu": 3.32, "Ca–As": 3.32, "Cu–Cu": 3.45}, "lowest_mixture_of_other_formulas": [{"formula": "Ca2As2O7", "space_group": "P-1", "share_of_atoms": 0.423, "formation_energy_eV_per_atom": -2.277, "structure_is_by_analogy": true}, {"formula": "CaAs2O6", "space_group": "P-31m", "share_of_atoms": 0.346, "formation_energy_eV_per_atom": -1.935, "structure_is_from": "the Materials Project"}, {"formula": "CuO", "space_group": "C2/c", "share_of_atoms": 0.231, "formation_energy_eV_per_atom": -0.771, "structure_is_from": "the Materials Project"}], "energy_above_that_mixture_meV_per_atom": 7}, "measured": ["Measured at an unlisted temperature: a = 8.950 Å, b = 5.056 Å, c = 16.609 Å and β = 117.08° (Osterloh and Müller-Buschbaum, Journal of Alloys and Compounds, 1994; COD 2002708). The relaxed volume is 2.6% larger. In the measured cell, the relaxed fractional coordinates put every atom within 0.16 Å of its measured place. One Ca atom's 6 nearest O in the measured crystal lie at a mean of 2.20 Å, and in the relaxed one the same atoms lie at a mean of 2.33 Å. Either the calculation or the measurement may be at fault, since published coordinates are often much less sure than the cell.", "Measured: volume 12.87 Å³/atom (diffraction)."], "structure": {"cell": {"a": 9.106, "b": 5.042, "c": 16.767, "beta": 116.9}, "sites": [["Ca", "2a", 0, 0, 0], ["Ca", "4e", 0.3055, 0.0342, 0.2679], ["Cu", "2d", 0.5, 0, 0.5], ["Cu", "4e", 0.2081, 0.528, 0.3809], ["As", "4e", 0.0398, 0.514, 0.1595], ["As", "4e", 0.4357, 0.5105, 0.5939], ["O", "4e", 0.0353, 0.6535, 0.6438], ["O", "4e", 0.106, 0.1518, 0.5965], ["O", "4e", 0.1452, 0.5884, 0.8501], ["O", "4e", 0.1911, 0.0453, 0.766], ["O", "4e", 0.2529, 0.5685, 0.5043], ["O", "4e", 0.4192, 0.1974, 0.9216], ["O", "4e", 0.4384, 0.6188, 0.6878], ["O", "4e", 0.4994, 0.1906, 0.6009]], "relaxed_in": "r²SCAN", "before_relaxation": {"source": "a measured one from the Crystallography Open Database", "space_group": "P2_1/c", "cell": {"a": 8.95, "b": 5.056, "c": 16.609, "beta": 117.08}, "sites": [["Ca", "2a", 0, 0, 0], ["Ca", "4e", 0.3065, 0.0359, 0.2679], ["Cu", "2d", 0.5, 0, 0.5], ["Cu", "4e", 0.2004, 0.5147, 0.3804], ["As", "4e", 0.0363, 0.5014, 0.1544], ["As", "4e", 0.4323, 0.5089, 0.5942], ["O", "4e", 0.038, 0.665, 0.636], ["O", "4e", 0.102, 0.17, 0.592], ["O", "4e", 0.151, 0.596, 0.857], ["O", "4e", 0.184, 0.051, 0.764], ["O", "4e", 0.242, 0.562, 0.504], ["O", "4e", 0.422, 0.192, 0.923], ["O", "4e", 0.441, 0.618, 0.69], ["O", "4e", 0.499, 0.192, 0.602]]}}, "notes_on_the_results": {"notes": ["DFT reaches this structure both by itself and after a learned potential has taken the relaxation's first steps. No distortion of lower symmetry was looked for, except any that an order of spins or orbitals brings, so the crystal may be unstable against one.", "Through its 6 O, Ca1 shares edges with 2 Ca and 2 Cu, and corners with 6 As. Through its 9 O, Ca2 shares edges with 1 Ca, 3 Cu and 3 As, and corners with 4 Ca, 1 Cu and 3 As. Through its 4 O, Cu1 shares edges with 2 Ca, and corners with 2 Cu (Cu–O–Cu 132°) and 4 As. Through its 5 O, Cu2 shares edges with 3 Ca, and corners with 1 Ca, 1 Cu (Cu–O–Cu 132°) and 5 As. Through its 4 O, As1 shares edges with 2 Ca, and corners with 3 Ca and 3 Cu. Through its 4 O, As2 shares an edge with 1 Ca, and corners with 3 Ca and 4 Cu.", "The relaxed crystal is itself among the listed phases, one from the Materials Project, and the Materials Project or the COD lists a sample in its space group.", "The magnetic order is undecided, since the lowest states are too close to rank with confidence.", "The band gap is indirect, from the zone-boundary point k = (0, 0.5, 0.5) to the zone-boundary point k = (0.5, 0, 0). Both edges of the gap belong to the minority spin. The least direct gap within one spin lies at the zone-boundary point k = (0.5, 0, 0). Here k is in the reciprocal axes of the conventional cell.", "Without a U, the gap in r²SCAN of a compound with moments on an open d shell can be several times too narrow."]}, "run_times": {"relaxation_and_ground_state": ["The learned potential PET-MAD, first guess at the structure, which DFT may not use (52 atoms): 21 s on 4 vCPUs (AMD EPYC).", "r²SCAN single point, 28 runs: from 11 s (52 atoms, 16 k-points, light settings) to 89 s (52 atoms, 60 k-points, spin-polarised) on 16 vCPUs, summing to 16 min.", "r²SCAN relaxation, 4 runs (52 atoms, spin-polarised): from 37 s (12 k-points, 6 steps) to 54 s (16 k-points, 6 steps) on 16 vCPUs (AMD EPYC), summing to 3.1 min.", "r²SCAN single point with band energies, 2 runs (52 atoms, 60 k-points, spin-polarised): 77 s (bands at 27 k-points) and 3.2 min (bands at 46 k-points) on 16 vCPUs (AMD EPYC).", "Together these used 6.4 vCPU-hours."]}}